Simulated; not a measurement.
{"formula": "Sr5Si3F", "space_group": "I4/mcm", "property": "magnetic moments under pressure", "method": {"name": "r²SCAN, from cells of slightly less and more volume with the shape and atoms relaxed, at 0 K", "program": "dft", "known_error": "In our tests of r²SCAN on three strongly magnetic metals, the net moment's fall with pressure was within 12% of the measured one in two of them, but three times too small in YFe₂, and in 29 crystals whose d ln m/d ln V was 1 or more, another meta-GGA found no magnetic order in half, and typically differed by a factor of two in the rest."}, "caution": "The crystal's structure or ground state is in some doubt; see the notes after the results.", "structure": {"cell": {"a": 8.091, "c": 15.662}, "sites": [["Sr", "4c", 0, 0, 0], ["Sr", "16l", 0.1678, 0.6678, 0.1502], ["Si", "4a", 0, 0, 0.25], ["Si", "8h", 0.3949, 0.8949, 0], ["F", "4b", 0, 0.5, 0.25]], "relaxed_in": "r²SCAN", "starting_structure": "a guess, made by putting other elements into another crystal's structure, and relaxing or resizing it with learned potentials"}, "values": {"log_moment_slope_with_log_volume": 0.87, "hydrostatic_bulk_modulus_GPa": 38.8}, "ground_state": {"method": "r²SCAN", "program": "dft", "energy_above_hull_meV_per_atom": 7, "magnetic_order": "ferromagnetic", "kind_of_order_is_decided_in_this_method": false}, "notes_on_the_results": {"notes": ["With 2% less and more volume (steps of 0.02 in ln V), and the shape and atoms relaxed, in the same magnetic order, the pressure changes by +0.81 and −0.75 GPa, which is a bulk modulus of 38.8 GPa. Each 1% of volume changes a by 0.32% and c by 0.36%.", "The integral of the spin density's size, which is 0.12 μB per atom, changes by −2.04% when squeezed and by +1.45% when stretched, so d ln m/d ln V is 0.87. The net moment changes by −0.019 and +0.013 μB per formula unit.", "The remaining notes are on the crystal's structure and ground state.", "The magnetic order is undecided, since a rougher run with opposed spins, which are slight within the atomic spheres, ended near or below parallel spins and wasn't followed up. DFT often gives a metal weak moments that the real one lacks, so this one's may not be real."]}, "run_times": {"this_property": ["r²SCAN relaxation in a fixed cell, 7 runs (18 atoms, 200 k-points, spin-polarised): from 25 s (2 steps) to 40 s (3 steps) on 16 vCPUs (AMD EPYC), summing to 3.7 min."]}}